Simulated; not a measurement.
{"formula": "Ti3RuO8", "space_group": "Immm", "property": "Mössbauer parameters", "of": {"nucleus": "99Ru"}, "method": {"name": "r²SCAN", "program": "dft", "known_error": "In our tests its isomer shifts missed 11 measured ones by 0.06 mm/s on average, of a range of 1.9."}, "notes": ["The parameters are for atoms at rest. Velocities are for the γ ray of 89.4 keV. The coupling is eQVzz, for the excited level's tabulated quadrupole moment Q of +231 mb (Stone, IAEA, INDC(NDS)-0833, 2021).", "The hyperfine field rests on the calculated magnetic order, leaves out its orbital and dipolar parts, which can be as large, and isn't given as a value. In our tests on two oxides, with parallel spins, it was 0.9 and 2.9 times the measured one.", "The isomer shift is against Ru metal, from the density at the nucleus by a straight line that is fitted to the measured shifts of 11 sites. Four of those are complex ions, which we calculated in salts of our own choice. We haven't compared this nucleus's calculated couplings with measured ones.", "The gradients are those of the magnetic state, whose order, uneven filling of the orbitals or slight distortion can give a site a gradient or an asymmetry that the structure's symmetry forbids.", "The gradient at Ru depends on how its open d shell is filled, which spin–orbit coupling, left out here, can change. In our tests on four salts of Fe with nearly degenerate d orbitals, the splittings were mostly 1.6 to 3 times too large.", "The remaining notes are on the crystal's structure and ground state.", "Without a U, r²SCAN can turn an insulating oxide or halide with moments into a metal.", "r²SCAN can give a metal moments that are too large, or that the real one lacks, and can choose the wrong order."], "caution": "The crystal's structure or ground state is in some doubt; see the notes after the results.", "structure": {"cell": {"a": 5.95, "b": 6.478, "c": 6.536}, "sites": [["Ti", "2a", 0, 0, 0], ["Ti", "4f", 0.2461, 0.5, 0], ["Ru", "2b", 0, 0.5, 0.5], ["O", "4g", 0, 0.3064, 0], ["O", "4h", 0, 0.1983, 0.5], ["O", "8m", 0.2426, 0, 0.1994]], "relaxed_in": "r²SCAN", "starting_structure": "an ordered model of a disordered alloy, made by putting other elements into a structure from the Materials Project or the Crystallography Open Database and relaxing it with the learned potential PET-OMat"}, "values": {"sites": {"Ru": {"isomer_shift_mm_per_s": -0.27, "quadrupole_coupling_mm_per_s": 1.35, "Vzz_1e21_V_per_m2": 17.4, "asymmetry": 0.31, "Vzz_axis": "along b (towards a neighbouring O)", "contact_hyperfine_field_T": null}}}, "ground_state": {"method": "r²SCAN", "program": "dft", "energy_above_hull_meV_per_atom": 46, "magnetic_order": "antiferromagnetic"}, "notes_on_the_results": {"notes": ["At Ru the calculation gives a contact hyperfine field of size 36.5 T.", "By Löwdin's projections, Ru's d orbitals hold 6.15 electrons, and dxy + dx²−y² − (dxz + dyz)/2 − dz² is +0.62, with z along the axis of Vzz. These counts move charge from anions to cations, so they compare only between sites with like neighbours, and to about 0.03 electron. A positive imbalance makes Vzz more positive, but uneven p orbitals, which aren't counted, often outweigh it.", "The remaining notes are on the crystal's structure and ground state.", "The ground state leaves out spin–orbit coupling, which is strong on Ru, and can change or remove the moments, and with them the order and any gap."]}, "run_times": {"this_property": ["r²SCAN single point with electric field gradients, 2 runs (24 atoms, spin-polarised): 32 s (360 k-points) and 60 s (700 k-points) on 16 vCPUs (AMD EPYC).", "r²SCAN single point (24 atoms, 360 k-points, spin-polarised): 41 s on 16 vCPUs (AMD EPYC).", "Together these used 35 vCPU-minutes."]}}